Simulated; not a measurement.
{"material": "amorphous SiO₂/largely crystalline HfO₂ with an oxide layer of 75% Zr and 25% B", "family": "dipole layers between amorphous silica and largely crystalline hafnia", "design": {"dopant": "B", "codopant": "Zr", "share": 75}, "added_cations_1e14_per_cm2": {"B": 1.81, "Zr": 5.44}, "method": "Learned potentials made this structure. NEP89 quenched the two films, and PET-MAD relaxed them, and then, with every mass set to 25 u, melted the middle of the stack at 5000 K, held it at 3200 K for 4.5 ps, cooled it to 1400 K in 9 ps and then to 100 K, and relaxed it. r²SCAN in our DFT code at 500 eV (PAW, Γ point, dipole correction) then relaxed it for up to 12 steps, towards 0.12 eV/Å. Atoms tagged 0 stayed where the potentials put them, and those tagged 2 moved as one body. The undoped stacks' and crystalline oxides' values were calculated beforehand in our DFT code, with the same PAW files. A threshold shift is the vacuum step of a blank, which is the same stack with a layer of HfO₂, less this stack's.", "check_against_measurements": {"summary": "This method missed its check against measured shifts twice. At first, against the stack with no layer, only three of La, Al, Y, Mg and Sc had the right sign, where four were asked. The blank was brought in after that, and Ti, Ta, Sr and three lanthanides were tried, the last with Y standing in for them in the melt. Differences between layers were then 0.32 V off (root mean square), where 0.25 was allowed and predicting no change gives 0.44. Against the blank, ten of the 11 shifts were too negative, and two of the three measured as positive weren't reproduced. The most negative shift was about twice the largest reported for it, and for the four new elements with negative measured shifts, differences were no better than predicting none. So the check supports a large change's direction, and not its size. Most measured doses are unknown, and two values are inferred from abstracts. The other elements, and the gap, thickness and energy, are unchecked.", "properties": {"threshold shift": {"bar": "missed, with differences between layers 0.32 V off, where 0.25 was allowed and predicting no change gives 0.44, and two of three measured positive shifts not reproduced", "least_change_taken_as_resolved": "0.75 V"}}}, "limits": "There is no silicon channel, gate metal or fixed charge, and the layer was put at the interface by hand. The potentials have no explicit long-range electrostatics. PET-MAD's energies favour large dipoles more than r²SCAN's do, so it probably exaggerates differences between layers. The slab's free faces can set its gap. The melt's height is fixed by an assumed volume for each oxide, which the added thickness mostly repeats.", "zero_of_the_shifts": "The blank only adds HfO₂ to HfO₂, which should shift nothing, yet its vacuum step lies 0.26 ± 0.05 V from that of the stack with no layer, for an unknown cause. So the zero of these shifts is unsure by about that much, and those from the blank were mostly more negative than the measured ones. This layer's mean shift is negative from the blank and positive from the stack with no layer, so the calculation doesn't show which way it moves a threshold.", "cells": 128, "threshold_shift_V": {"mean": -0.106, "standard_error": 0.074}, "added_thickness_angstrom": {"mean": 2.533, "standard_error": 0.024}, "slab_gap_r2SCAN_plus_HSE06_opening_eV": {"mean": 5.074, "standard_error": 0.041}, "energy_per_cation_from_crystalline_oxide_eV": {"mean": 0.339, "standard_error": 0.028}, "single_cells_shifts_V": [0.75, 0.22, 0.38, -1.66, -0.1, 0.36, 0.98, -0.9, -0.35, 1.58, -2.06, -0.5, 0.36, -1.09, 0.49, 0.42, -0.09, -0.2, 0.81, 0.07, -1.23, 0.21, 0.11, -0.76, 0.51, -0.92, -0.33, -2.25, -0.7, 0.59, 0.64, -0.38, -1.11, -0.27, 1.25, -0.34, -0.9, -1.72, 1.43, 0.16, 0.47, 0.92, 0.51, 0.32, 0.12, -0.43, 0.82, -1.79, 1.44, 0.98, 0.04, -1.4, 0.05, 0.48, -0.16, 0.1, 0.38, -0.59, 0.21, -0.27, 1.09, -0.3, 0.61, 0.42, -0.33, 0.12, -0.35, 0.18, -0.74, 0.21, -0.6, -0.94, -0.66, -0.83, -0.04, -0.94, -0.82, 0.11, -0.66, -0.02, -1.9, -0.07, 0.37, -0.65, -0.48, -1.42, -0.39, 0.26, -0.91, -0.73, -0.43, 0.48, 0.93, 0.68, 0.97, 0.0, -0.58, -0.99, -0.5, -1.69, -1.41, 0.04, 0.1, -0.29, 0.84, 0.34, -0.53, -0.02, -0.03, -1.79, 0.84, -0.15, -0.04, -0.77, 0.44, -0.73, -0.53, -0.88, 0.3, 2.75, -0.54, -0.24, 2.19, 0.31, -0.19, 0.45, 1.01, 0.9], "report": "Means over 128 cells, each ± its standard error. Learned potentials melted, quenched and relaxed them, and r²SCAN relaxed their middles further.\nThreshold shift from the blank: −0.11 ± 0.07 V. Single cells scatter by 0.84 V, with quartiles of −0.65, −0.04 and +0.42 V.\nThat is a dipole of −0.04 ± 0.03 D for each added cation, counted positive where the hafnia's side is positive.\nFrom the stack with no layer, the shift would be +0.16 ± 0.08 V. The check against measurements didn't settle which zero is better. The two zeros give opposite signs here.\nFormal ionic charges on the same atoms, with no electronic screening, would give −0.33 ± 0.34 V from the blank.\nIn 4 of the cells, HSE06 at fixed atoms moves the shift by +0.01 ± 0.02 V. That isn't included.\nNo measured shift was compared for B.\nNo measured shift was compared for Zr.\nB: effective coordination number 3.0, with B–O bonds of 1.38 Å. Of its oxygens, 25% also bind Si and 48% Hf. Its depths have a standard deviation of 1.9 Å.\nZr: effective coordination number 5.0, with Zr–O bonds of 2.06 Å. Of its oxygens, 33% also bind Si and 58% Hf. Its depths have a standard deviation of 1.7 Å.\nAgainst the stack with no layer, Si–O–Si bridges change by −1.6 ± 0.2 a cell, and oxygens on just one Si by +3.2 ± 0.3. Against the blank, whose HfO₂ itself opens about two bridges, they change by +0.5 ± 0.2 and −0.9 ± 0.4.\nThickness added to the stack with no layer: +2.53 ± 0.02 Å. The melt was held 2.51 Å taller, by an assumed 34.6 Å³ for each added cation with its oxygen, so this thickness mostly repeats an input.\nGap of the whole slab: 5.07 ± 0.04 eV, against 5.09 in the blank. It is r²SCAN's mean of 3.99 eV, plus the 1.09 eV that HSE06 adds in 4 of the cells.\nIn r²SCAN the highest filled state lies 95% on O, with 36% in the two unmelted outer layers. In r²SCAN the lowest empty state lies 37% on O, 31% on Hf, 30% on Zr, with 33% in the two unmelted outer layers. A state's shares are as our DFT code divides it among the atoms, and another division would give other shares.\nEnergy to take in a cation from B₂O₃ (space group 152, relaxed in r²SCAN in VASP) and ZrO₂ (space group 14, relaxed in r²SCAN in VASP): +0.34 ± 0.03 eV. It includes what the fast quench leaves in the glass.\nr²SCAN's root mean square force on the melted atoms was 0.18 eV/Å before it relaxed them. The largest force left in a cell has a median of 0.10 eV/Å, and is at most 4.91.", "run_times": ["melt and quench of 2 cells with the learned potential PET-MAD, 64 runs (167 atoms): 2,121 to 6,222 s each on 4 vCPUs (AMD EPYC, Intel Xeon).", "r²SCAN relaxation in our DFT code, 128 runs (167 atoms): 126 to 1,137 s each on 16 vCPUs (AMD EPYC, Intel Xeon).", "HSE06 single point in our DFT code, 4 runs (167 atoms): 639 to 1,405 s each on 16 vCPUs (AMD EPYC, Intel Xeon)."]}